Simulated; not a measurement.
{"property": "XPS core-level shifts at a defect", "host": "monoclinic HfO₂", "formula": "HfO2", "space_group": "P2_1/c", "defect": "Sr on a site of Hf next to an interstitial Li", "symbol": "Sr_Hf–Li_i(-1)", "charge": -1, "series": ["Core-level shifts of Li in monoclinic HfO₂", "Core-level shifts of Sr in monoclinic HfO₂", "Core-level shifts of the host's atoms around a guest on a site of Hf next to an interstitial Li in monoclinic HfO₂"], "method": "Every value is calculated by DFT, and not measured, in the plane-wave PAW program VASP 6.6.1. The cell has 144 sites, on a lattice from r²SCAN in our DFT code, with one mean-value k-point, a cutoff of 410 eV and the PAW files Hf_sv_GW, Li_GW, O and Sr_sv. The start is the lowest state of this charge in an earlier search of many sites, shapes and spins, in r²SCAN and HSE06. Its relaxation is in the meta-GGA r²SCAN, as a closed shell. That state's bonds, charges and core levels are used to choose at most three atoms, within 5.5 Å of the defect. On that structure, r²SCAN, the screened hybrid HSE06 and the GGA PBEsol give each one's binding energy as the difference of two total energies (ΔSCF), without and with a whole core hole. Its electron leaves the cell, the valence electrons relax, and the atoms and the other core electrons are held. The hole has no spin, and there is no spin–orbit coupling. Such an energy holds a constant of the PAW file, so only its shift is given, from a reference in the same supercell. Our own code aligns each cell with the perfect one by its far atoms' core levels, and takes out the potential of a charged defect's images, as Kumagai and Oba's point charges (Phys. Rev. B 89, 195205) in the crystal's calculated static permittivity. Bader charges are from critic2, with the smooth valence density summed in the whole density's basins, so they can differ from all-electron ones. The warm-ups start from neutral atoms' density, which in a charged cell draws a harmless warning from VASP's mixer (BRMIX).", "definitions": "A positive shift is to a higher binding energy. It's that between two peaks of one sample, with one Fermi level, in the limit of few defects. A defect that moves the Fermi level also moves all the peaks together, which isn't counted. A charged defect's own potential is counted, with no screening by free carriers or by a nearby defect of the other sign. The initial-state part is from the Kohn–Sham core level in the ground state, and the screening part is the rest, which is negative where the electrons screen the hole better than at the reference. The final state is the one that an SCF with a closed shell reached, and there are no satellites, widths or intensities. Few atoms lie beside a dilute defect, so a shift doesn't show that its peak could be seen. A small v is a vacancy.", "lab_check": "This method missed its lab check, whose mark was a mean miss of 25%. On 36 shifts of a host's atom with one or two known bonds changed, r²SCAN's mean miss was 0.63 eV, or 56% of the measured shifts' mean size (59% in HSE06 and 52% in PBEsol). Of the 34 that were measured at 0.3 eV or more, it gave 33 the right sign and 1 almost no shift, but it gave the smaller shift of Si–H in silicon the wrong sign. All are lines of O, C, Si, Ge or As, so no metal's line was checked, and none was measured at a lone defect in a bulk crystal. They are of the same bond at a surface, at an interface or in a film, where its strain, screening and charge differ. Our shift was too large in 13 of the 14 where our defect was charged (mostly O–H), and too small in 15 of the 22 where it was neutral. On 6 shifts between two forms of a guest, mostly in heavily doped or implanted samples, r²SCAN's mean miss was 2.55 eV (89%), with every sign right. Most of that miss is from two shifts in SiO₂ between forms of opposite charge, which it made about 2.5 times too large.", "known_error": "In our tests in r²SCAN, a cell about twice as large moved 35 shifts at 16 charged defects by a mean 0.02 eV (1.5% of their mean size) and at most 0.08, and 12 shifts at 6 neutral ones by a mean 0.04 eV (6%) and at most 0.15, at a deep defect in silicon. A cutoff of 600 eV with harder PAW files for the light elements moved 20 shifts by a mean 0.01 eV (0.7%). Like atoms' core levels in the perfect cells differ by up to 0.04 eV, and mostly by under 0.01, so a shift of under 0.1 eV means little. Searching 61 defects again, with three times the random moves, found a lower state at 7 of their 183 stable charges (4%).", "lines": [{"line": "Li 1s", "atom": "Li1", "which": "the defect's own Li", "neighbours_in_r²SCAN": "5 O at 1.84 to 2.12 Å and 2 Hf at 2.43 to 2.56 Å", "Bader_charge_in_r²SCAN_e": 0.82, "against": "the line of Li_Hf(-3) in the same crystal", "shift_eV": {"r²SCAN": 0.52, "HSE06": 0.48, "PBEsol": 0.41}, "agreement_between_methods": "The three methods agree on the sign. They span 0.11 eV, or 23% of their mean size.", "parts_in_r²SCAN_eV": {"initial_state": 1.29, "screening": -0.77}, "alignment_and_images_included_in_r²SCAN_eV": 0.51, "reference_sites_in_r²SCAN": [{"neighbours": "6 O at 1.94 to 2.52 Å", "Bader_charge_e": 0.89}]}, {"line": "Sr 3d", "atom": "Sr2", "which": "the defect's own Sr", "neighbours_in_r²SCAN": "7 O at 2.28 to 2.51 Å", "Bader_charge_in_r²SCAN_e": 1.58, "against": "the line of Sr_Hf(-2) in the same crystal", "shift_eV": {"r²SCAN": 0.3, "HSE06": 0.31, "PBEsol": 0.3}, "agreement_between_methods": "The three methods agree on the sign. They span 0.01 eV, or 3% of their mean size.", "parts_in_r²SCAN_eV": {"initial_state": 0.29, "screening": 0.01}, "alignment_and_images_included_in_r²SCAN_eV": 0.21, "reference_sites_in_r²SCAN": [{"neighbours": "7 O at 2.27 to 2.46 Å", "Bader_charge_e": 1.57}]}, {"line": "O 1s", "atom": "O5", "which": "the O whose bonds the defect changes most, or one of several such, which is on or near a site of its own, 1.9 Å from the nearest part of the defect", "neighbours_in_r²SCAN": "1 Li at 1.92 Å, 3 Hf at 2.15 to 2.24 Å and 1 Sr at 2.51 Å", "Bader_charge_in_r²SCAN_e": -1.39, "against": "the line of O on the same kind of site in the perfect crystal", "shift_eV": {"r²SCAN": -0.49, "HSE06": -0.51, "PBEsol": -0.47}, "shift_from_the_mean_line_of_all_its_sites_eV": {"r²SCAN": -0.24, "HSE06": -0.25, "PBEsol": -0.23}, "agreement_between_methods": "The three methods agree on the sign. They span 0.04 eV, or 8% of their mean size.", "parts_in_r²SCAN_eV": {"initial_state": -0.5, "screening": 0.01}, "alignment_and_images_included_in_r²SCAN_eV": -0.21, "reference_sites_in_r²SCAN": [{"is_this_atom's": true, "share": 0.5, "neighbours": "4 Hf at 2.14 to 2.25 Å", "Bader_charge_e": -1.35, "shift_from_the_mean_eV": 0.24}, {"share": 0.5, "neighbours": "3 Hf at 2.04 to 2.14 Å", "Bader_charge_e": -1.29, "shift_from_the_mean_eV": -0.24}]}], "structure_in_r²SCAN": {"shape": "One Li lies between the sites, with 5 O at 1.84 to 2.12 Å and 2 Hf at 2.43 to 2.56 Å. One Sr lies on a 7-fold site of Hf, with 7 O at 2.28 to 2.51 Å. Those two atoms are 4.34 Å apart.", "largest_force_eV_per_Å": 0.03, "triplet_above_the_closed_shell_at_this_structure_and_k_point_eV": 4.69, "nearest_and_most_shifted_atoms": {"columns": "atom, x, y and z (Å from the defect's middle), Bader charge (e), and initial-state shift (eV; Hf 4f, Li 1s, O 1s and Sr 3d) from its own site in the perfect crystal, or for one of the defect's own atoms from its reference", "rows": ["Li1 -1.751 -1.092 0.672 +0.82 +1.29", "Sr2 1.751 1.092 -0.672 +1.58 +0.29", "O3 -2.667 0.372 1.293 -1.34 +0.03", "O4 -2.065 -2.142 2.206 -1.35 +0.03", "O5 -0.034 -0.258 0.456 -1.39 -0.50", "O6 -2.160 -0.524 -1.296 -1.34 -0.09", "O7 -1.623 -2.966 -0.312 -1.33 -0.04", "O8 3.731 2.148 -0.288 -1.28 -0.78", "O9 2.928 -0.736 -1.411 -1.28 -0.87", "O10 0.971 2.651 -2.221 -1.34 -0.63", "O11 2.540 0.352 1.474 -1.28 -0.64", "O12 0.516 2.721 0.633 -1.33 -0.44", "Hf13 -0.299 -1.588 -1.212 +2.60 -0.16", "O14 0.546 -0.122 -2.438 -1.34 -0.46", "Hf15 -3.910 -1.132 2.052 +2.61 -0.02", "Hf16 -0.892 1.499 1.560 +2.63 -0.17", "O17 5.963 2.584 0.584 -1.35 -0.50"]}, "references": {"Li_Hf(-3)": "One Li lies on a 7-fold site of Hf, with 6 O at 1.94 to 2.52 Å.", "Sr_Hf(-2)": "One Sr lies on a 7-fold site of Hf, with 7 O at 2.27 to 2.46 Å."}, "primitive_cell_Å": ["5.1136 0.0000 -0.0068", "0.0000 5.1816 0.0000", "-0.8647 0.0000 5.2237"], "supercell_matrix": [[-1, 2, -1], [1, 2, 1], [2, -1, -1]], "nearest_image_Å": 12.4}, "run_times": ["r²SCAN relaxation in VASP, with core levels and a triplet's single point, 3 runs (144 to 145 atoms): 683 to 1,126 s each on 16 vCPUs (AMD EPYC).", "r²SCAN relaxation of the perfect cell in VASP, with core levels and Bader charges (144 atoms): 341 s on 16 vCPUs (AMD EPYC).", "r²SCAN single point in VASP, and its Bader charges in critic2, 4 runs (144 to 145 atoms): 232 to 323 s each on 16 vCPUs (AMD EPYC, Intel Xeon).", "r²SCAN single points without a core hole and with each, in VASP, from a semilocal warm-up, 4 runs (144 to 145 atoms): 500 to 982 s each on 16 vCPUs (AMD EPYC, Intel Xeon).", "HSE06 single point without a core hole, in VASP, from a semilocal warm-up, 4 runs (144 to 145 atoms): 1,096 to 1,633 s each on 16 vCPUs (AMD EPYC, Intel Xeon).", "HSE06 single point with a core hole, in VASP, from a semilocal warm-up, 7 runs (144 to 145 atoms): 1,099 to 2,064 s each on 16 vCPUs (AMD EPYC, Intel Xeon).", "PBEsol single points without a core hole and with each, in VASP, from a semilocal warm-up, 4 runs (144 to 145 atoms): 265 to 549 s each on 16 vCPUs (AMD EPYC, Intel Xeon).", "PBEsol single point without a core hole, in VASP, from a semilocal warm-up (144 atoms): 222 s on 16 vCPUs (AMD EPYC)."]}